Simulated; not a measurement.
{"formula": "La2Cu5Ga", "space_group": "Cmcm", "property": "electric field gradients and quadrupole couplings", "method": {"name": "r²SCAN", "program": "dft", "known_error": "In our tests on 74 crystals, 83 quadrupole couplings of various elements lay typically 10% from the measured ones, and within 25% four times in five, though small ones can be far off."}, "notes": ["The gradients are for atoms at rest. Vzz is the tensor's principal value of largest size. A coupling is the size of eQVzz/h, for the isotope's tabulated quadrupole moment Q (Stone, IAEA, INDC(NDS)-0833, 2021). A site's number counts its element's sites in the structure's order."], "caution": "Some of these results are doubtful; see the notes after them.", "values": {"sites": {"La1": {"Vzz_1e21_V_per_m2": 4.76, "asymmetry": 0.17, "isotope": "139La", "quadrupole_coupling_size_MHz": 23.7, "highest_NQR_line_MHz": 5.07}, "La2": {"Vzz_1e21_V_per_m2": -0.62, "asymmetry": 0.73, "isotope": "139La", "quadrupole_coupling_size_MHz": 3.09, "highest_NQR_line_MHz": 0.625}, "Cu1": {"Vzz_1e21_V_per_m2": -1.29, "asymmetry": 0.5, "Vzz_axis": "along c", "isotope": "63Cu", "quadrupole_coupling_size_MHz": 6.86, "highest_NQR_line_MHz": 3.57}, "Cu2": {"Vzz_1e21_V_per_m2": 6.02, "asymmetry": 0.23, "Vzz_axis": "at 67° to its shortest bond (to Cu)", "isotope": "63Cu", "quadrupole_coupling_size_MHz": 32.0, "highest_NQR_line_MHz": 16.2}, "Cu3": {"Vzz_1e21_V_per_m2": -2.75, "asymmetry": 0.74, "Vzz_axis": "at 61° to its shortest bond (to Cu)", "isotope": "63Cu", "quadrupole_coupling_size_MHz": 14.6, "highest_NQR_line_MHz": 7.95}, "Ga": {"Vzz_1e21_V_per_m2": 1.2, "asymmetry": 0.68, "isotope": "69Ga", "quadrupole_coupling_size_MHz": 4.95, "highest_NQR_line_MHz": 2.66}}}, "structure": {"cell": {"a": 4.296, "b": 15.707, "c": 8.87}, "sites": [["La", "4a", 0, 0, 0], ["La", "4c", 0, 0.2113, 0.25], ["Cu", "4c", 0, 0.4027, 0.25], ["Cu", "8f", 0, 0.1757, 0.6137], ["Cu", "8f", 0, 0.345, 0.5168], ["Ga", "4c", 0, 0.5621, 0.25]], "relaxed_in": "r²SCAN", "starting_structure": "a calculated one from the Alexandria database"}, "ground_state": {"method": "r²SCAN", "program": "dft", "energy_above_hull_meV_per_atom": 54, "magnetic_order": "none"}, "notes_on_the_results": {"notes": ["By Löwdin's projections, Cu1's d orbitals hold 9.74 electrons, and dxy + dx²−y² − (dxz + dyz)/2 − dz² is 0.00, with z along the axis of Vzz; Cu2's d orbitals hold 9.75 electrons, and dxy + dx²−y² − (dxz + dyz)/2 − dz² is +0.02, with z along the axis of Vzz; Cu3's d orbitals hold 9.73 electrons, and dxy + dx²−y² − (dxz + dyz)/2 − dz² is +0.01, with z along the axis of Vzz. These counts move charge from anions to cations, so they compare only between sites with like neighbours, and to about 0.03 electron. A positive imbalance makes Vzz more positive, but uneven p orbitals, which aren't counted, often outweigh it.", "At La1, La2 and Ga, a coarser mesh of k-points may change the gradient by up to a quarter, or by 0.04 × 10²¹ V/m² where it is small."]}, "run_times": {"this_property": ["r²SCAN single point with electric field gradients, 2 runs (16 atoms): 52 s (288 k-points) and 68 s (640 k-points) on 16 vCPUs (Intel Xeon).", "r²SCAN single point (16 atoms, 288 k-points): 51 s on 16 vCPUs (Intel Xeon).", "Together these used 46 vCPU-minutes."]}}